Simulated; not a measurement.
{"formula": "La4O4Se2S", "space_group": "Amm2", "property": "Bader charges", "method": {"name": "r²SCAN, with Bader's analysis of the density", "program": "our DFT code", "known_error": "In our tests on over 100 crystals, our DFT code's and VASP's mean charges of an element differed by 0.01 e in the median, and by about 0.3 e at most, in perchlorates, where our DFT code's match a calculation with all the electrons."}, "notes": ["Sites are numbered by element in the order of the structure's list, and are given only where an element's atoms differ by 0.05 e or more.", "A Bader charge is not an oxidation state: in a salt it's usually smaller, and in an alloy it also counts how the atoms share the space.", "Our own script averages the atoms' charges, and gives any maximum of the density on a bond between two like atoms of a non-metal or metalloid to those atoms.", "The remaining notes are on the crystal's structure and ground state.", "The gap in r²SCAN is typically 20 to 30% too narrow, by our tests."], "values": {"mean_charges_e": {"La": 2.06, "O": -1.36, "Se": -0.76, "S": -1.28}, "charges_of_unlike_sites_e": {"La1": 2.08, "La2": 2.02, "La3": 2.06}, "mean_basin_volumes_Å3": {"La": 19.8, "O": 14.4, "Se": 30.8, "S": 29.6}}, "structure": {"cell": {"a": 8.497, "b": 4.082, "c": 13.141}, "sites": [["La", "2a", 0, 0, 0], ["La", "2b", 0.5, 0, 0.0249], ["La", "4c", 0.2326, 0, 0.6913], ["O", "2a", 0, 0, 0.5889], ["O", "2b", 0.5, 0, 0.6232], ["O", "4c", 0.2415, 0, 0.0948], ["Se", "4c", 0.3543, 0, 0.3633], ["S", "2a", 0, 0, 0.3149]], "relaxed_in": "r²SCAN", "starting_structure": "a calculated one, made by putting other elements into a structure from the Materials Project or the Crystallography Open Database and relaxing it with the learned potential PET-OMat"}, "ground_state": {"method": "r²SCAN", "program": "our DFT code", "energy_above_hull_meV_per_atom": 2, "magnetic_order": "none"}, "run_times": {"this_property": ["Our DFT code, r²SCAN single point with Bader charges (11 atoms, 162 k-points): 42 s on 4 vCPUs (AMD EPYC)."]}}